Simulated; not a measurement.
{"formula": "Pd2AuAl2", "space_group": "P4/mbm", "property": "optical response and colour of a metal", "method": {"name": "r²SCAN", "program": "dft", "known_error": "In our tests on 21 metals, its reflectance near 633 nm missed the measured one by 4 percentage points in the median, but by 19 to 28 in copper, TiN and AuAl₂, and in an earlier test by 38 in VN."}, "notes": ["The spectrum is that of independent particles, without local fields or spin–orbit coupling. The free electrons' damping isn't calculated, but taken as 0.1 eV. The transitions between bands are smeared by 0.1 eV, and their lifetimes, which would smooth peaks and dips, are left out.", "A reflectance is a flat surface's at normal incidence, and the colour is that of its mirror reflection in daylight. They and ε are means over polarisations. The film is free-standing and has that mean ε, and the sunlight is AM1.5G. The sphere is far smaller than the wavelength, and a value for a range is a mean over photon energy. The dip is the lowest clear local minimum from 390 to 750 nm, and its place is only rough.", "r²SCAN puts the filled d bands of Au too high, so any transitions from them begin too low, in a true metal by some tenths of an eV.", "The lowest plasmon is taken as the first energy at which ε₁ rises through zero with an ε₂ under 2, or under 5 if that zero is sharp. The strongest peak of energy loss can lie far higher. Over 8 eV ε₁ often grazes zero, so the plasmon can be many eV wide, and another zero could have counted. Its energy hasn't been tested against measurement."], "values": {"unscreened_plasma_energy_of_free_electrons_eV": 6.0, "least_unscreened_plasma_energy_over_polarisations_eV": 5.75, "polarisation_of_plasmon_and_onset": "along c", "lowest_plasmon_eV": 15.31, "interband_onset_eV": null, "reflectance_percent": {"450 nm": 53, "550 nm": 50, "633 nm": 43, "650 nm": 42}, "permittivity_at_633_nm": {"ε1": 5.1, "ε2": 15}, "dip_in_reflectance": {"wavelength_nm": 670, "reflectance_percent": 41}, "interband_ε2": {"0.5 eV": 38, "0.75 eV": 27, "1 eV": 19, "1.25 eV": 12, "1.5 eV": 9.5, "2 eV": 15, "3 eV": 15, "5 eV": 5.2}, "colour_CIELAB": {"L*": 76, "a*": -5, "b*": -4, "C*": 6}, "sunlight_absorbed_by_an_opaque_piece_percent": 39, "daylight_through_a_10_nm_film_percent": 24, "width_of_hyperbolic_range_eV": 0.0, "absorption_of_a_small_sphere_in_water_um2_per_um3": {"400 to 700 nm": 15, "700 to 1350 nm": 8.6}, "mean_interband_ε2_from_800_to_2500_nm": 20}, "structure": {"cell": {"a": 7.287, "c": 2.87}, "sites": [["Pd", "4g", 0.1382, 0.6382, 0], ["Au", "2a", 0, 0, 0], ["Al", "4h", 0.3411, 0.8411, 0.5]], "relaxed_in": "r²SCAN", "starting_structure": "a calculated one from the Alexandria database"}, "ground_state": {"method": "r²SCAN", "program": "dft", "energy_above_hull_meV_per_atom": 74, "magnetic_order": "none"}, "notes_on_the_results": {"notes": ["The free electrons' plasma energy is 6.00 eV (5.7 across c and 6.5 along c). The plasmon is given for light polarised along c, where the crystal conducts best. That polarisation's ε₁ first rises through zero at 1.78 eV, but with an ε₂ of 6.0 that is too damped to count as a plasmon. The lowest zero that is sharp, or has little loss, is the plasmon at 15.31 eV.", "Up to 8 eV, the mean ε₂ of the transitions between bands has a local peak of 20 at 2.4 eV. For light polarised along c, the ε₂ of the transitions between bands is already over 1 at 0.3 eV, the lowest energy that is looked at, so no onset is given. A clear window, in which it stays under 1 just above the plasmon, is looked for only where the plasmon lies under 5 eV.", "At 633 nm, by axis, ε is 4.6 + 17i across c and 5.9 + 9.4i along c. Depending on the polarisation, it reflects 47% across c and 35% along c, a contrast of 12 points.", "Between 0.5 and 5 eV, a small sphere of it in water absorbs with its most prominent peak at 1.68 eV, where its cross-section for each volume is 19 μm² per μm³ and ε is −3.4 + 5.6i for the polarisation that absorbs most. By 5 eV that cross-section has risen further, to 77. The sphere's plasmon needs ε₁ near −3.5 and a small ε₂.", "From 6.27 eV to 7.09 eV, ε₁ is negative for one polarisation and positive for another, and that is the widest of several such stretches. But to count as hyperbolic it has to be larger in size than ε₂ in both, and no such range is 0.05 eV wide. Within that stretch it comes nearest at 6.72 eV, where ε is 0.24 + 5.2i across c and −0.48 + 4.4i along c."]}, "run_times": {"this_property": ["r²SCAN single point with independent-particle optics (10 atoms, 400 k-points, 200-point k-mesh for the optics, 129 bands, k·p interpolation between the k-points): 2.0 min on 4 vCPUs (Intel Xeon)."]}}